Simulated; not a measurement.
{"formula": "Ba2CdAs2", "space_group": "Cmc2_1", "property": "effective masses", "method": {"name": "r²SCAN+rVV10 without spin–orbit coupling or phonons, as the bare bands' conductivity masses, averaged over each edge's carriers at 300 K", "program": "The DFT code and BoltzTraP2 26.3.1", "known_error": "In our tests against HSE06 with spin–orbit coupling, r²SCAN's mean masses were 8% off for the electrons of 12 semiconductors and 13% off for the holes of nine, which were mostly too light."}, "notes": ["A carrier's mass is the harmonic mean over directions.", "The distance to the next band is the least at one k-point, among the states within 0.1 eV of the edge."], "caution": "The crystal's structure or ground state is in some doubt; see the notes after the results.", "values": {"electron_mass_mₑ": 0.19, "electron_masses_by_direction_mₑ": {"along b": 0.16, "along c": 0.19, "along a": 0.24}, "electron_density_of_states_mass_mₑ": 0.18, "effective_density_of_conduction_states_at_300_K_per_cm3": 1.9e+18, "conduction_bottom_at": "Γ", "distance_to_the_next_conduction_band_eV": 0.77, "hole_mass_mₑ": 0.47, "hole_masses_by_direction_mₑ": {"along a": 0.24, "along b": 0.75, "along c": 1.2}, "hole_density_of_states_mass_mₑ": 0.54, "effective_density_of_valence_states_at_300_K_per_cm3": 9.9e+18, "valence_top_at": "Γ", "distance_to_the_next_valence_band_eV": 0.11}, "structure": {"cell": {"a": 4.596, "b": 17.388, "c": 8.071}, "sites": [["Ba", "4a", 0, 0.0388, 0], ["Ba", "4a", 0, 0.204, 0.335], ["Cd", "4a", 0, 0.406, 0.1481], ["As", "4a", 0, 0.1715, 0.7277], ["As", "4a", 0, 0.4403, 0.8001]], "relaxed_in": "r²SCAN+rVV10", "starting_structure": "a measured one from the Crystallography Open Database"}, "ground_state": {"method": "r²SCAN+rVV10", "program": "dft", "energy_above_hull_meV_per_atom": 0, "magnetic_order": "none"}, "notes_on_the_results": {"notes": ["The remaining notes are on the crystal's structure and ground state.", "Learned potentials relaxed some other structures of this formula and put them higher, and DFT didn't calculate them, so one may still be lower.", "At its size, the gap in r²SCAN+rVV10 is typically 20 to 40% too narrow, by our tests, and can be under half the real one."]}, "run_times": {"this_property": ["r²SCAN+rVV10 single point with band energies, 6 runs (10 atoms, 80 k-points): from 14 s (bands at 40 k-points) to 31 s (bands at 320 k-points) on 16 vCPUs (AMD EPYC), summing to 2.1 min.", "BoltzTraP2, band interpolation and Boltzmann transport (10 atoms, 5 bands, 325 irreducible k-points): 11 s on 4 vCPUs (AMD EPYC).", "Together these used 35 vCPU-minutes."]}}